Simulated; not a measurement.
{"formula": "CaCo4O8", "space_group": "C2/m", "property": "band gap", "method": {"name": "HSE06, without phonons or spin–orbit coupling", "program": "dft", "known_error": "In our tests on 44 magnetic insulators of 3d metals, HSE06 missed the measured gap, mostly an edge of absorption, by 0.7 eV on average, and was usually too wide."}, "notes": ["Coordinates of k are in the reciprocal axes of the conventional cell.", "The remaining notes are on the crystal's structure and ground state.", "r²SCAN+U can choose the wrong magnetic order, or give one to a crystal that really has none.", "With a U, an order of the d orbitals can distort a crystal far more than it really does."], "values": {"band_gap_eV": 2.44, "gap_type": "indirect", "valence_top_at": "zone-boundary point k = (1, 0, 0)", "conduction_bottom_at": "Γ", "least_direct_gap_eV": 2.48, "least_direct_gap_at": "zone-boundary point k = (1, 0, 0)", "sizes_of_the_largest_moments_within_atomic_spheres_μB": {"Co": 1.02}}, "structure": {"cell": {"a": 9.686, "b": 5.616, "c": 6.324, "beta": 119.72}, "sites": [["Ca", "2a", 0, 0, 0], ["Co", "2c", 0, 0, 0.5], ["Co", "2d", 0, 0.5, 0.5], ["Co", "4f", 0.25, 0.25, 0.5], ["O", "4i", 0.2252, 0, 0.6719], ["O", "4i", 0.2728, 0, 0.3197], ["O", "8j", 0.0284, 0.2492, 0.3217]], "relaxed_in": "r²SCAN+U (U = 2.3 eV on Co)", "starting_structure": "a calculated one from the Materials Project"}, "ground_state": {"method": "r²SCAN+U", "program": "dft", "energy_above_hull_meV_per_atom": 38, "band_gap_eV": 1.46, "magnetic_order": "antiferromagnetic"}, "notes_on_the_results": {"notes": ["The remaining notes are on the crystal's structure and ground state.", "The crystal's relaxation began in space group R-3m with 13 atoms in the primitive cell, and didn't keep that symmetry."]}, "run_times": {"this_property": ["HSE06 single point with band energies (13 atoms, 48 k-points, bands at 4 k-points, spin-polarised): 45 s on 16 vCPUs (AMD EPYC)."]}}